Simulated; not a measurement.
{"formula": "InSeF", "space_group": "C2/m", "property": "Seebeck coefficient against doping and temperature", "of": {"carriers": "electrons"}, "method": {"name": "Boltzmann equation at a constant relaxation time, on HSE06's bands with spin–orbit coupling, as our own script fitted them to its levels and r²SCAN's", "program": "The DFT code and BoltzTraP2 26.3.1", "known_error": "In our only tests with gaps over 1 eV in r²SCAN, on three oxides and TiCoSb, whose gaps reach 2.2 eV, it fell short of all 14 measured coefficients, typically by a third."}, "notes": ["BoltzTraP2 interpolated the bands from 673 k-points that symmetry leaves distinct, and misses further points near the edges by about 1 meV.", "Each mass is that of one parabolic band with as many electrons and the same conductivity or Seebeck coefficient.", "The values without an axis are for grains of all orientations side by side. In so low a symmetry the axes are the conductivity's principal ones, which are found anew at each doping and temperature.", "While one sign of carrier conducts, the coefficient depends on how the relaxation time changes with energy, and not on its length. The second set of values has scattering in proportion to the density of states, which in doped crystals missed measurements by more, nearly always falling short, and sometimes had the wrong sign.", "The highest power factor is sought among the dopings of 10¹⁷ to 10²¹ per cm³ that give the coefficient the carriers' own sign, and leave the Fermi level within 0.5 eV of the gap.", "Doping only moves the Fermi level in the static crystal's bands, which is crude at 10²¹ per cm³. Phonon drag and polarons are left out, and whether the crystal can be so doped or so heated isn't calculated.", "The remaining notes are on the crystal's structure and ground state.", "The gap in r²SCAN+rVV10 is typically 20 to 30% too narrow, by our tests."], "caution": "Some of these results are doubtful; see the notes after them.", "structure": {"cell": {"a": 12.078, "b": 3.847, "c": 5.948, "beta": 113.59}, "sites": [["In", "4i", 0.227, 0, 0.2445], ["Se", "4i", 0.4064, 0, 0.6829], ["F", "4i", 0.1838, 0, 0.8629]], "relaxed_in": "r²SCAN+rVV10", "starting_structure": "a calculated one from the Alexandria database"}, "values": {"net_doping_per_cm3": [1e+18, 1e+19, 1e+20, 1e+21], "seebeck_coefficient_microvolt_per_K": {"300 K": [-317, -139, -37, null], "600 K": [-408, -218, -73, null], "900 K": [-463, -269, -106, null]}, "seebeck_coefficient_with_scattering_by_density_of_states_microvolt_per_K": {"300 K": [-268, -101, -19, null], "600 K": [-357, -170, -41, null], "900 K": [-409, -217, -63, null]}, "seebeck_coefficient_by_axis_microvolt_per_K": {"best conducting": {"300 K": [-319, -140, -39, null], "600 K": [-410, -220, -76, null], "900 K": [-466, -272, -109, null]}, "second": {"300 K": [-317, -139, -37, null], "600 K": [-408, -218, -73, null], "900 K": [-462, -269, -105, null]}, "third": {"300 K": [-316, -137, -36, null], "600 K": [-405, -214, -70, null], "900 K": [-458, -264, -101, null]}}, "conductivity_over_relaxation_time_1e18_per_ohm_m_s": {"300 K": [0.11, 1.1, 9.4, null], "600 K": [0.1, 1.0, 9.3, null], "900 K": [0.1, 0.99, 9.1, null]}, "conductivity_over_relaxation_time_by_axis_1e18_per_ohm_m_s": {"best conducting": {"300 K": [0.13, 1.2, 11, null], "600 K": [0.12, 1.2, 11, null], "900 K": [0.12, 1.2, 11, null]}, "second": {"300 K": [0.1, 1.0, 9.0, null], "600 K": [0.099, 0.98, 8.8, null], "900 K": [0.095, 0.94, 8.6, null]}, "third": {"300 K": [0.098, 0.95, 8.0, null], "600 K": [0.092, 0.9, 7.8, null], "900 K": [0.087, 0.86, 7.6, null]}}, "fermi_level_above_the_conduction_band_bottom_eV": {"300 K": [-0.03, 0.06, 0.28, null], "600 K": [-0.11, 0.02, 0.27, null], "900 K": [-0.22, -0.03, 0.26, null]}, "conductivity_mass_in_electron_masses": {"300 K": [0.26, 0.26, 0.3, null], "600 K": [0.27, 0.27, 0.3, null], "900 K": [0.28, 0.28, 0.31, null]}, "seebeck_mass_in_electron_masses": {"300 K": [0.25, 0.25, 0.27, null], "600 K": [0.26, 0.26, 0.27, null], "900 K": [0.26, 0.26, 0.28, null]}, "highest_power_factor_over_relaxation_time_1e10_W_per_m_K2_s": {"300 K": 2.1, "600 K": 5.7, "900 K": 10}, "doping_at_that_power_factor_per_cm3": {"300 K": 1e+19, "600 K": 3e+19, "900 K": 6e+19}, "seebeck_coefficient_at_that_power_factor_microvolt_per_K": {"300 K": -132, "600 K": -132, "900 K": -132}, "gap_of_these_bands_eV": 1.85}, "ground_state": {"method": "r²SCAN+rVV10", "program": "dft", "energy_above_hull_meV_per_atom": 38, "magnetic_order": "none"}, "notes_on_the_results": {"notes": ["The bands are r²SCAN's, corrected by a fit to HSE06's own levels at 65 k-points. Near the edges the fit misses a point that is left out of it by about 1 meV, on average.", "The bands have a gap of 1.85 eV, against a gap of 1.40 eV in r²SCAN with spin–orbit coupling.", "Within 0.3 eV of their bottom, the conduction bands have minima at Γ (one valley).", "A null Seebeck coefficient at one doping is where the Fermi level would lie over 0.5 eV beyond the gap, which wasn't calculated.", "The remaining notes are on the crystal's structure and ground state.", "The crystal's relaxation began in space group P-1 with 6 atoms in the primitive cell, and ended within 0.03 Å of the higher symmetry of space group C2/m."]}, "run_times": {"this_property": ["r²SCAN single point (6 atoms, 80 k-points): 7 s on 4 vCPUs (AMD EPYC).", "r²SCAN single point (6 atoms, 360 k-points): 3 s on one H100 GPU.", "r²SCAN single point with band energies (6 atoms, 80 k-points, bands at 250 k-points): 10 s on 16 vCPUs (AMD EPYC).", "r²SCAN single point with band energies, 3 runs (6 atoms, 80 k-points): from 7 s (bands at 15 k-points) to 11 s (bands at 29 k-points) on 4 vCPUs (Intel Xeon), summing to 26 s.", "r²SCAN+SOC single point with band energies, 6 runs (6 atoms, 80 k-points): from 5 s (bands at 23 k-points) to 21 s (bands at 182 k-points) on 16 vCPUs (AMD EPYC), summing to 71 s.", "Gaussian-process model of a hybrid's correction to the bands, 3 runs: 1 to 2 s each on 4 vCPUs (Intel Xeon), summing to 5 s.", "HSE06+SOC single point with band energies, 2 runs (6 atoms, 45 k-points, light settings): 32 s (bands at 23 k-points) and 45 s (bands at 19 k-points) on 16 vCPUs (AMD EPYC).", "BoltzTraP2, band interpolation and Boltzmann transport (6 atoms, 4 bands, 673 irreducible k-points): 13 s on 4 vCPUs (Intel Xeon).", "BoltzTraP2, band interpolation and search for valleys (6 atoms, 4 bands, 673 irreducible k-points): 10 s on 4 vCPUs (Intel Xeon).", "Together these used 46 vCPU-minutes and 3 s of an H100."]}}